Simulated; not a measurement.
{"formula": "CaLaMnSnO6", "space_group": "P1", "property": "electronic permittivity and Born charges", "method": {"name": "HSE06 perturbation theory, with the ions held, on the structure from r²SCAN+U (U = 1.7 eV on Mn), in its magnetic order", "program": "dft", "known_error": "In our tests of HSE06 on 15 magnetic insulators, beside four in which it gave no value or didn't finish, the electronic permittivity was typically 6% from the measured one, and no crystal's mean error was much over 10%, except in two compounds of Eu, whose values were 20 and 51% too high."}, "notes": ["The indices and the reflectance, at normal incidence, hold well below the gap and above the vibrations, and the polarisability is by Clausius and Mossotti's relation. A single permittivity is a mean over directions, and the single index and the reflectance follow from the mean electronic permittivity. The principal indices are listed lowest first, and the birefringence is their spread.", "Tensors have x along a and y in the plane of a and b, and a Born tensor is that of the atom at its site's listed position, with a row for each direction of the field. An element's sites are numbered in the structure's order.", "The structure's stability wasn't tested in HSE06.", "The values leave out spin–orbit coupling.", "The remaining notes are on the crystal's structure and ground state.", "In our tests on oxides, the gap in r²SCAN with a U missed measured ones by 0.5 eV on average, and was about as often too wide as too narrow.", "r²SCAN+U can choose the wrong magnetic order, or give one to a crystal that really has none.", "With a U, an order of the d orbitals can distort a crystal far more than it really does."], "caution": "Some of these results are doubtful; see the notes after them.", "values": {"electronic_permittivity": 4.4, "refractive_index": 2.1, "principal_refractive_indices": [2.041, 2.121, 2.128], "birefringence": 0.086, "reflectance_below_the_gap": 0.125, "electronic_polarisability_Å3_per_formula_unit": 15.8, "electronic_permittivity_tensor": [[4.35, -0.16, -0.06], [-0.16, 4.37, -0.07], [-0.06, -0.07, 4.47]], "born_charges_e": [{"site": "Ca1", "mean": 2.44, "tensor": [[2.46, -0.12, 0], [-0.09, 2.46, -0.05], [-0.03, -0.08, 2.4]]}, {"site": "Ca2", "mean": 2.46, "tensor": [[2.53, 0.12, -0.03], [0.08, 2.46, -0.03], [-0.05, 0.06, 2.39]]}, {"site": "La1", "mean": 4.16, "tensor": [[4.19, -0.29, -0.07], [-0.36, 4.17, -0.12], [-0.1, -0.15, 4.12]]}, {"site": "La2", "mean": 4.17, "tensor": [[4.38, 0.25, -0.03], [0.3, 4.1, -0.06], [-0.09, 0.08, 4.03]]}, {"site": "Mn1", "mean": 3.45, "tensor": [[3.57, -0.25, 0.1], [-0.45, 3.09, -0.34], [-0.3, -0.21, 3.68]]}, {"site": "Mn2", "mean": 3.48, "tensor": [[3.06, -0.54, 0.12], [-0.37, 3.62, -0.08], [-0.32, 0.09, 3.75]]}, {"site": "Sn1", "mean": 4.44, "tensor": [[4.31, -0.17, -0.33], [-0.47, 4.36, 0.21], [0.34, 0.1, 4.66]]}, {"site": "Sn2", "mean": 4.45, "tensor": [[4.21, -0.6, -0.35], [-0.23, 4.44, 0.08], [0.26, -0.26, 4.71]]}, {"site": "O1", "mean": -2.48, "tensor": [[-2.44, 0.1, 0.11], [0.12, -1.61, 0.03], [0.19, 0, -3.38]]}, {"site": "O2", "mean": -2.42, "tensor": [[-2.35, -0.25, -0.05], [-0.2, -2.73, 0.42], [-0.18, 0.42, -2.18]]}, {"site": "O3", "mean": -2.41, "tensor": [[-2.52, -0.13, 0.32], [-0.24, -2.49, -0.29], [0.23, -0.32, -2.21]]}, {"site": "O4", "mean": -2.4, "tensor": [[-2.7, 0.7, 0.15], [0.72, -2.66, 0.16], [0.12, 0.17, -1.83]]}, {"site": "O5", "mean": -2.39, "tensor": [[-2.52, 0.7, -0.3], [0.67, -2.86, 0.05], [-0.33, 0.05, -1.81]]}, {"site": "O6", "mean": -2.39, "tensor": [[-1.81, -0.2, 0.14], [-0.26, -1.96, -0.16], [0.14, -0.11, -3.4]]}, {"site": "O7", "mean": -2.48, "tensor": [[-2.46, -0.2, 0.14], [-0.23, -1.55, -0.13], [0.21, -0.09, -3.42]]}, {"site": "O8", "mean": -2.48, "tensor": [[-2.52, 0.66, 0.07], [0.63, -3.07, 0.47], [0.11, 0.43, -1.84]]}, {"site": "O9", "mean": -2.49, "tensor": [[-2.78, 0.64, -0.31], [0.74, -2.82, -0.22], [-0.31, -0.25, -1.87]]}, {"site": "O10", "mean": -2.35, "tensor": [[-2.46, -0.16, -0.2], [-0.24, -2.37, 0.22], [-0.32, 0.2, -2.23]]}, {"site": "O11", "mean": -2.37, "tensor": [[-2.43, -0.28, 0.4], [-0.17, -2.45, -0.15], [0.3, -0.17, -2.23]]}, {"site": "O12", "mean": -2.41, "tensor": [[-1.74, 0.03, 0.12], [0.07, -2.14, -0.01], [0.14, 0.05, -3.35]]}]}, "structure": {"cell": {"a": 5.617, "b": 5.745, "c": 7.746, "alpha": 89.4, "beta": 89.52, "gamma": 86.14}, "sites": [["Ca", "1a", 0, 0, 0], ["Ca", "1a", 0.4891, 0.6028, 0.4982], ["La", "1a", 0.0069, 0.0951, 0.5012], ["La", "1a", 0.5189, 0.509, 0.0011], ["Mn", "1a", 0.0059, 0.5537, 0.2522], ["Mn", "1a", 0.5034, 0.0508, 0.7513], ["Sn", "1a", 0.0071, 0.5519, 0.7503], ["Sn", "1a", 0.5038, 0.0496, 0.2492], ["O", "1a", 0.0918, 0.5827, 0.0099], ["O", "1a", 0.2028, 0.8294, 0.7036], ["O", "1a", 0.2211, 0.8563, 0.2945], ["O", "1a", 0.2945, 0.3574, 0.2977], ["O", "1a", 0.314, 0.3401, 0.6999], ["O", "1a", 0.409, 0.0797, 0.9912], ["O", "1a", 0.589, 0.0175, 0.5094], ["O", "1a", 0.7061, 0.7706, 0.8011], ["O", "1a", 0.7149, 0.7445, 0.2088], ["O", "1a", 0.7893, 0.2393, 0.2022], ["O", "1a", 0.8164, 0.2696, 0.8008], ["O", "1a", 0.9098, 0.5251, 0.4929]], "relaxed_in": "r²SCAN+U (U = 1.7 eV on Mn)", "starting_structure": "a calculated one from the Alexandria database"}, "ground_state": {"method": "r²SCAN+U", "program": "dft", "energy_above_hull_meV_per_atom": 40, "magnetic_order": "ferromagnetic", "kind_of_order_is_decided_in_this_method": false}, "notes_on_the_results": {"notes": ["Where the gap without exact exchange is narrow or closed, as it is here, HSE06's electronic permittivity can be far off.", "The remaining notes are on the crystal's structure and ground state.", "The crystal's relaxation began in space group Pc with 20 atoms in the primitive cell, and didn't keep that symmetry.", "The magnetic order is undecided, since an order that lay near or below parallel spins in rougher runs has no final run on this structure.", "The gap depends on the magnetic order: on the k-points of the final runs in r²SCAN+U, an order with opposed spins at +1.9 meV per Mn has a gap about 0.6 eV wider than the given order's."]}, "run_times": {"this_property": ["HSE06 single point (20 atoms, 36 k-points, spin-polarised): 7.4 min on 16 vCPUs (AMD EPYC).", "HSE06 DFPT permittivity and Born charges with their ground state (20 atoms, 36 k-points, further k-points of its own for the field's response, spin-polarised): 8.8 min on 32 vCPUs (AMD EPYC).", "Together these used 6.7 vCPU-hours."]}}